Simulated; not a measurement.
{"formula": "Zr8C3N2", "space_group": "C2/m", "property": "electric field gradients and quadrupole couplings", "method": {"name": "r²SCAN", "program": "dft", "known_error": "In our tests on 74 crystals, 83 quadrupole couplings of various elements lay typically 10% from the measured ones, and within 25% four times in five, though small ones can be far off."}, "notes": ["The gradients are for atoms at rest. Vzz is the tensor's principal value of largest size. A coupling is the size of eQVzz/h, for the isotope's tabulated quadrupole moment Q (Stone, IAEA, INDC(NDS)-0833, 2021). A site's number counts its element's sites in the structure's order."], "caution": "Some of these results are doubtful; see the notes after them.", "values": {"sites": {"Zr1": {"Vzz_1e21_V_per_m2": -4.04, "asymmetry": 0.27, "isotope": "91Zr", "quadrupole_coupling_size_MHz": 17.2, "highest_NQR_line_MHz": 5.09}, "Zr2": {"Vzz_1e21_V_per_m2": 2.9, "asymmetry": 0.13, "isotope": "91Zr", "quadrupole_coupling_size_MHz": 12.3, "highest_NQR_line_MHz": 3.69}, "Zr3": {"Vzz_1e21_V_per_m2": -5.7, "asymmetry": 0.87, "isotope": "91Zr", "quadrupole_coupling_size_MHz": 24.2, "highest_NQR_line_MHz": 6.55}, "C1": {"Vzz_1e21_V_per_m2": -0.71, "asymmetry": 0.3}, "C2": {"Vzz_1e21_V_per_m2": 0.2, "asymmetry": 0.89}, "N": {"Vzz_1e21_V_per_m2": -0.49, "asymmetry": 0.81, "Vzz_axis": "along a", "isotope": "14N", "quadrupole_coupling_size_MHz": 0.241, "highest_NQR_line_MHz": 0.23}}}, "structure": {"cell": {"a": 11.428, "b": 6.597, "c": 5.742, "beta": 109.82}, "sites": [["Zr", "4i", 0.1203, 0, 0.7411], ["Zr", "4i", 0.3761, 0, 0.2734], ["Zr", "8j", 0.1249, 0.2419, 0.2638], ["C", "2a", 0, 0, 0], ["C", "4h", 0, 0.2507, 0.5], ["N", "4i", 0.2501, 0, 0.5012]], "relaxed_in": "r²SCAN", "starting_structure": "a calculated one from the Alexandria database"}, "ground_state": {"method": "r²SCAN", "program": "dft", "energy_above_hull_meV_per_atom": 27, "magnetic_order": "none"}, "notes_on_the_results": {"notes": ["By Löwdin's projections, N's p orbital along the axis of Vzz holds 1.41 electrons, and the two across it 1.40 each on average. These counts move charge from anions to cations, so they compare only between sites with like neighbours, and to about 0.03 electron. In our tests an imbalance of under 0.2 electron followed the gradient poorly.", "At Zr1, Zr2, Zr3, C1 and C2, a coarser mesh of k-points may change the gradient by up to a quarter, or by 0.04 × 10²¹ V/m² where it is small.", "Where the asymmetry is near 1, Vzz's sign and axis say little."]}, "run_times": {"this_property": ["r²SCAN single point with electric field gradients, 2 runs (13 atoms): 9 s (448 k-points) and 19 s (880 k-points) on 16 vCPUs (AMD EPYC).", "r²SCAN single point (13 atoms, 448 k-points): 14 s on 16 vCPUs (AMD EPYC).", "Together these used 11 vCPU-minutes."]}}